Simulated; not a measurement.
{"formula": "Sb2Se3", "space_group": "C2/m", "property": "point defect", "of": {"defect": "Se vacancy", "site": ["Se", "4i", 0.1245, 0, 0.9616]}, "method": {"name": "r²SCAN+rVV10 supercell at one k-point, searched from several starting structures in PBEsol, corrected for its size, and set against HSE06's band edges", "program": "VASP 6.6.1, with our DFT code for the band edges and the permittivity, and pydefect 0.10.1 for the correction", "known_error": "Seven anion vacancies' levels were 0.6 eV from measured ones on average; formation energies were 0.5 eV off for Schottky and Frenkel pairs, nearly all in halides, and a like calculation of neutral oxygen vacancies was 0.8 eV off."}, "notes": ["Charges from +2 to 0 were calculated, in a supercell of 50 atoms whose images lie 9.9 Å apart. There, at one mean-value k-point, away from Γ, VASP relaxed nine defect structures with PBEsol, and then, with r²SCAN+rVV10, the best at each charge that the defect held. A relaxation stops, often at its first step in the second functional, once it is predicted to gain under 4 meV more in the first or 8 meV in the second, and that gain is counted. One that runs out of steps may have up to 50 meV left. The size correction (after Kumagai and Oba) uses a static permittivity of 19 to 121 by axis. Of three sites it is on the one that is lowest at a charge of +2, by 0.05 and 0.45 eV in PBEsol. Its other charges were started only there, and on another site its levels may differ.", "The remaining notes are on the crystal's structure and ground state.", "Without spin–orbit coupling, a narrow gap in r²SCAN+rVV10 of a compound of Sb, Te, Hg or Tl can be too wide as well as too narrow."], "caution": "Some of these results are doubtful; see the notes after them.", "structure": {"cell": {"a": 14.096, "b": 4, "c": 9.913, "beta": 96.68}, "sites": [["Sb", "4i", 0.1142, 0, 0.4524], ["Sb", "4i", 0.3044, 0, 0.8632], ["Se", "4i", 0.1245, 0, 0.9616], ["Se", "4i", 0.2761, 0, 0.3452], ["Se", "4i", 0.4689, 0, 0.7088]], "relaxed_in": "r²SCAN+rVV10", "starting_structure": "a guess, made by putting other elements into another crystal's structure, and relaxing or resizing it with learned potentials"}, "values": {"host_band_gap_eV": 0.83, "stable_charges": [2, 0], "further_charges_may_be_stable": true, "transition_levels": [{"charges": "+2/0", "above_valence_band_eV": 0.47, "below_conduction_band_eV": 0.36}], "formation_energy_with_fermi_level_at_valence_band_top_eV": {"+2": -0.09, "+1": 0.5, "0": 0.84}, "formation_energy_with_fermi_level_in_mid_gap_eV": 0.74, "growth_for_these_energies": {"favours_the_defect": "most", "chemical_potentials_from_elements_at_0_K_eV": {"Se": -0.46}, "in_equilibrium_with": ["elemental Sb"]}, "opposite_growth": {"chemical_potentials_from_elements_at_0_K_eV": {"Se": -0.09}, "in_equilibrium_with": ["solid SbSe₂ (structure by analogy)"], "adds_to_formation_energy_eV": 0.36}, "capture_of_a_carrier": {"charge_before": 1, "captures": "electron", "zero_phonon_line_eV": 0.5, "relaxation_energy_eV": 0.29, "mean_phonon_energy_meV": 13, "huang_rhys_factor": 22.2, "classical_barrier_to_nonradiative_capture_eV": 0.04, "emission_peak_if_radiative_eV": null, "emission_width_at_300_K_eV": null}}, "ground_state": {"method": "r²SCAN+rVV10", "program": "our DFT code", "energy_above_hull_meV_per_atom": 16, "magnetic_order": "none"}, "notes_on_the_results": {"notes": ["Aligned by the mean electrostatic potential, HSE06's valence-band top lies 0.13 eV below r²SCAN+rVV10's, and its conduction-band bottom 0.11 eV above r²SCAN+rVV10's, whose gap is 0.59 eV with the supercell's settings. These values leave out spin–orbit coupling, which narrows the ground state's gap by 0.07 eV. Unless it is said below, a deep level stays put while those edges move, so its depth changes by that edge's shift.", "The level (+2/0) takes more than one electron at once (negative U), and there the charge +1 lies 0.13 eV higher.", "At a charge of +2, its 3 nearest Sb (at first 2.76 to 2.82 Å away) move by up to 0.1 Å outwards and 0.1 Å inwards. At a charge of 0, its 3 nearest Sb (at first 2.76 to 2.82 Å away) move by up to 0.5 Å inwards.", "At a charge of +1 the defect can capture an electron from the conduction-band bottom, which frees 0.50 eV. The atoms then move, by 4.5 amu^½ Å in mass-weighted distance, and give 0.29 eV to phonons, so the emission peaks at 0.20 eV. Of that relaxation, 0.05 eV is the correction for the cell's size, mostly for the ions' polarisation beyond it. The motion and its forces are only those within the cell. By the forces that set off that motion, the phonons' mean energy is 13 meV, and so the Huang–Rhys factor is 22. That makes the band 0.15 eV wide at half its height in the cold, and 0.29 eV at 300 K. The two states' parabolas cross 0.04 eV up, which is the classical barrier to capture without light. Any error in HSE06's gap passes into these energies. This capture is at the level (+1/0), 0.34 eV above the valence-band top and 0.50 eV below the conduction-band bottom. That isn't among the levels above, since the state at a charge of +1 misses being stable by 0.13 eV where it comes nearest. In that state, with one unpaired electron and 61% of the atoms' spin on three Se and three Sb, its 3 nearest Sb (at first 2.76 to 2.82 Å away) move by up to 0.3 Å inwards. Stiff modes rule the phonons' mean energy, so the Huang–Rhys factor is a lower bound. By these energies so much of what the capture frees goes to phonons that it would hardly give light, so its peak and width are only for information. In our tests in GaN, this method's emission peaks were 0.15 to 0.9 eV too low.", "No run was made at a negative charge, since the search stops where PBEsol shows no level of the defect's own for more electrons, so such a state isn't ruled out.", "With the Fermi level at the conduction-band bottom, Sb on Se's site and a distant vacancy of Sb together cost 1.2 eV less, so there this vacancy may turn into such a pair. A separate search, for the crystal's doping limits, found this defect lower, with a formation energy at the valence-band top of 1.90 eV at a charge of −2, though perhaps on another site. So a stable charge or a level may be missing or wrong here.", "With the Fermi level less than 0.05 eV above the valence-band top its energy is below zero, so it would form until it had pushed the Fermi level back.", "The remaining notes are on the crystal's structure and ground state.", "The crystal lies 16 meV per atom above another structure of this formula, a measured one (COD 1537807) in space group Pnma, whose strongest bonds, judged by their lengths, form chains."]}, "run_times": {"this_property": ["Our DFT code, r²SCAN single point, 2 runs (10 atoms): 9 s (40 k-points) and 14 s (144 k-points) on 4 vCPUs (AMD EPYC).", "Our DFT code, r²SCAN single point with band energies (10 atoms, 96 k-points, bands at 141 k-points): 16 s on 16 vCPUs (AMD EPYC).", "Our DFT code, r²SCAN single point with band energies, 4 runs (10 atoms): from 12 s (96 k-points, bands at 10 k-points) to 18 s (96 k-points, bands at 39 k-points) on 4 vCPUs (AMD EPYC), summing to 61 s.", "Our DFT code, HSE06 single point with band energies (10 atoms, 60 k-points, bands at 7 k-points): 3.3 min on 16 vCPUs (AMD EPYC).", "Our DFT code, r²SCAN DFPT Γ-point phonons, permittivity and Born charges with their ground state (10 atoms, 144 k-points, further k-points of its own for the field's response): 2.8 min on 16 vCPUs (AMD EPYC).", "pydefect, finite-size charge corrections, 9 runs: 2 to 4 s each on 4 vCPUs, summing to 28 s.", "Its runs, timed or not, include those on the perfect crystal, and any on an element, but not those behind its hull of competing phases."]}}